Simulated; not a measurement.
{"formula": "La2Mg4CoCu", "space_group": "Amm2", "property": "magnetic moments under pressure", "method": {"name": "r²SCAN, from cells of slightly less and more volume with the shape and atoms relaxed, at 0 K", "program": "dft", "known_error": "In our tests of r²SCAN on three strongly magnetic metals, the net moment's fall with pressure was within 12% of the measured one in two of them, but three times too small in YFe₂, and in 29 crystals whose d ln m/d ln V was 1 or more, another meta-GGA found no magnetic order in half, and typically differed by a factor of two in the rest."}, "notes": ["The remaining notes are on the crystal's structure and ground state.", "r²SCAN puts the magnetic metals Cr, Fe and Co too low in energy beside many of their compounds, so one that has been made can seem unstable, most of all where that element is among its competing phases."], "caution": "The crystal's structure or ground state is in some doubt; see the notes after the results.", "values": {"log_moment_slope_with_log_volume": 3.85, "hydrostatic_bulk_modulus_GPa": 46.2}, "structure": {"cell": {"a": 8.03, "b": 4.525, "c": 10.111}, "sites": [["La", "2a", 0, 0, 0], ["La", "2b", 0.5, 0, 0.0912], ["Mg", "4c", 0.1925, 0, 0.6964], ["Mg", "4c", 0.2983, 0, 0.3784], ["Co", "2a", 0, 0, 0.2247], ["Cu", "2b", 0.5, 0, 0.8067]], "relaxed_in": "r²SCAN", "starting_structure": "a calculated one from the Open Quantum Materials Database"}, "ground_state": {"method": "r²SCAN", "program": "dft", "energy_above_hull_meV_per_atom": 53, "magnetic_order": "antiferromagnetic"}, "notes_on_the_results": {"notes": ["With 2% less and more volume (steps of 0.02 in ln V), and the shape and atoms relaxed, in the same magnetic order, the pressure changes by +0.96 and −0.89 GPa, which is a bulk modulus of 46.2 GPa. Each 1% of volume changes a by 0.40%, b by 0.26% and c by 0.34%.", "The integral of the spin density's size, which is 0.13 μB per atom, changes by −8.01% when squeezed and by +7.40% when stretched, so d ln m/d ln V is 3.85.", "The remaining notes are on the crystal's structure and ground state.", "Only some starts reach its moments, and DFT often gives such a metal moments that the real one lacks, so this one's may not be real."]}, "run_times": {"this_property": ["r²SCAN relaxation in a fixed cell, 7 runs (16 atoms, 275 k-points, spin-polarised): from 2.4 min (1 step) to 5.5 min (4 steps) on 16 vCPUs (AMD EPYC), summing to 30 min."]}}